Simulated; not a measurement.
{"formula": "BAs", "space_group": "F-43m", "property": "the gap in a hybrid whose exact exchange follows the crystal's screening at every distance", "method": {"name": "a range-separated dielectric-dependent hybrid, starting from the crystal as relaxed in r²SCAN", "program": "dft", "run_in": "DD-RSH-CAM with spin–orbit coupling", "in_general": "DD-RSH-CAM (Chen et al., 2018, Phys. Rev. Materials 2, 073803) has full exact exchange at short range, and at long range a share 1/ε∞, by r²SCAN. Elements beyond Ni bring spin–orbit coupling, except beside some lanthanides. Zero-point motion is omitted. On 37 semiconductors without O or Cu, at measured cells, its mean error was 0.16 eV, and plain HSE06's 0.22. Many oxides' gaps are 0.5 to 1 eV too wide. The DFT code gives the permittivity, the screening and the levels. Our own scripts fit the range, and find the band edges, taking levels between the k-mesh's points from a like hybrid of shorter range."}, "notes": ["The DFT code calculated the crystal as relaxed in r²SCAN, with no atom moved, and made its orbitals self-consistent in the dielectric-dependent hybrid DD-RSH-CAM. Here its share of exact exchange falls from 100% at short range to 10.7% at long range, and the rest is PBE's. The share is half way down when two electrons are 0.35 Å apart.", "The share at long range is the inverse of the electronic permittivity, which by perturbation theory in r²SCAN is 9.32."], "structure": {"cell": {"a": 4.784}, "sites": [["B", "4a", 0, 0, 0], ["As", "4c", 0.25, 0.25, 0.25]], "relaxed_in": "r²SCAN", "starting_structure": "a measured one from the Crystallography Open Database"}, "values": {"band_gap_by_DD-RSH-CAM_in_eV": 1.73, "excess_of_the_least_direct_gap_over_the_band_gap_by_DD-RSH-CAM_in_eV": 2.2, "electronic_permittivity_by_r²SCAN": 9.32, "inverse_range_of_the_screening_in_Å⁻¹": 1.36}, "notes_on_the_results": {"notes": ["The inverse range, μ = 1.36 Å⁻¹, is fitted to the screening, as calculated at 112 wavevectors in the random-phase approximation on r²SCAN's bands.", "Band gap in DD-RSH-CAM, with spin–orbit coupling: 1.73 eV, indirect, from Γ to a point near k = (0.79, 0, 0). The least direct gap is 3.93 eV, at Γ. Without the coupling the band gap is 1.80 eV. Here k is in the reciprocal axes of the conventional cell."]}, "run_times": {"this_calculation": ["r²SCAN DFPT permittivity and Born charges with their ground state (2 atoms, 7×7×7 k-mesh, 8×8×8 k-mesh for the field's response in a reduced basis): 21 s on 4 vCPUs (Intel Xeon).", "RPA@r²SCAN dielectric matrix at one q-point with its ground state (2 atoms, 16 k-points, 246 empty bands, 150 eV screening cutoff): 2 s on 4 vCPUs (Intel Xeon).", "DD-RSH-CAM single point (2 atoms, 8×8×8 k-mesh): 18 s on 16 vCPUs (Intel Xeon).", "DD-RSH-CAM's screened stand-in single point with band energies (2 atoms, 8×8×8 k-mesh, bands at 2 k-points): 6 s on 16 vCPUs (Intel Xeon).", "r²SCAN+SOC single point with band energies (2 atoms, 6×6×6 k-mesh, with a search for the band edges over many further k-points): 6 s on 4 vCPUs (Intel Xeon).", "DD-RSH-CAM+SOC single point (2 atoms, 8×8×8 k-mesh): 17 s on 16 vCPUs (Intel Xeon).", "DD-RSH-CAM's screened stand-in+SOC single point with band energies (2 atoms, 8×8×8 k-mesh, bands at 2 k-points): 24 s on 16 vCPUs (Intel Xeon).", "Together these used 19 vCPU-minutes."]}}